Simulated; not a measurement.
{"formula": "Sc4TaRh5", "space_group": "P4/mmm", "property": "relaxed structure and formation energy", "method": {"name": "r²SCAN", "program": "dft", "known_error": "On alloys and other crystals with few anions or none in our tests, it missed measured formation enthalpies by 0.05 eV per atom and volumes by 1.5% on average. Its competing phases and elements may have used any of our builds. Put on one zero, their energies agreed within 0.13 meV per atom in nine of ten, but about one magnetic run in fifty ended in another state."}, "notes": ["A learned potential took the relaxation's first steps, and DFT finished it. No distortion of lower symmetry was looked for, except any that an order of spins or orbitals brings, so the crystal may be unstable against one.", "The values with spin–orbit coupling rest on a further run, with no atom moved. All the others leave it out.", "The hull is built from a list of measured and predicted phases of these elements, in the same method. Most of those were relaxed by a learned potential and then loosely by DFT, which in a few left the potential's cell as it was.", "In our tests the cohesive energies of 22 transition metals missed by 0.4 eV per atom on average, and a compound carries its elements' errors in proportion.", "The states at the Fermi level are averaged over about 0.1 eV.", "A label such as Sc1 counts that element's sites, in the structure's order.", "The formation energy is relative to hcp Sc (ferromagnetic in r²SCAN, unlike the real metal; the moments lower that metal by about 40 meV per Sc atom), bcc Ta and fcc Rh.", "Our list of phases has no other structure of this formula, so none was compared."], "values": {"formation_energy_eV_per_atom": -0.915, "energy_above_hull_meV_per_atom": 49, "cohesive_energy_eV_per_atom": 6.04, "band_gap_eV": 0.0, "states_at_fermi_level_per_eV_per_atom": 0.54, "unenhanced_sommerfeld_coefficient_mJ_per_K2_per_mol_of_atoms": 1.28, "density_g_per_cm3": 8.82, "volume_Å3_per_atom": 16.47, "magnetic_order": "none", "formation_energy_with_spin_orbit_eV_per_atom": -0.915, "band_gap_with_spin_orbit_eV": 0.0, "states_at_fermi_level_with_spin_orbit_per_eV_per_atom": 0.53, "dimensions_of_bonding": 3, "is_polar": false, "nearest_neighbours_Å": {"Ta–Rh": 2.72, "Sc–Rh": 2.76}, "neighbours": {"Sc1": "8 Rh (4 at 2.76 and 4 at 2.85 Å), 5 Sc (4 at 3.17 and 1 at 3.26 Å) and 1 Ta at 3.30 Å", "Sc2": "8 Rh (4 at 2.77 and 4 at 2.79 Å) and 6 Sc (4 at 3.17, 1 at 3.26 and 1 at 3.27 Å)", "Ta": "8 Rh at 2.72 Å, 4 Ta at 3.17 Å and 2 Sc at 3.30 Å", "Rh1": "8 Sc at 2.77 Å and 4 Rh at 3.17 Å", "Rh2": "4 Ta at 2.72 Å, 4 Sc at 2.85 Å and 5 Rh (1 at 3.09 and 4 at 3.17 Å)", "Rh3": "8 Sc (4 at 2.76 and 4 at 2.79 Å) and 4 Rh at 3.17 Å"}, "lowest_mixture_of_other_formulas": [{"formula": "ScRh", "space_group": "Pm-3m", "share_of_atoms": 0.8, "formation_energy_eV_per_atom": -1.075, "structure_is_from": "the Materials Project"}, {"formula": "TaRh2", "space_group": "I4_1/amd", "share_of_atoms": 0.12, "formation_energy_eV_per_atom": -0.633, "structure_is_from": "our own calculations"}, {"formula": "Ta3Rh", "space_group": "Pm-3n", "share_of_atoms": 0.08, "formation_energy_eV_per_atom": -0.364, "structure_is_by_analogy": true}], "energy_above_that_mixture_meV_per_atom": 49}, "structure": {"cell": {"a": 3.169, "c": 16.405}, "sites": [["Sc", "2g", 0, 0, 0.2014], ["Sc", "2g", 0, 0, 0.4004], ["Ta", "1a", 0, 0, 0], ["Rh", "1d", 0.5, 0.5, 0.5], ["Rh", "2h", 0.5, 0.5, 0.0942], ["Rh", "2h", 0.5, 0.5, 0.2991]], "relaxed_in": "r²SCAN", "before_relaxation": {"source": "a calculated one from the Alexandria database", "space_group": "P4/mmm", "cell": {"a": 3.177, "c": 16.568}, "sites": [["Sc", "2g", 0, 0, 0.2004], ["Sc", "2g", 0, 0, 0.4001], ["Ta", "1a", 0, 0, 0], ["Rh", "1d", 0.5, 0.5, 0.5], ["Rh", "2h", 0.5, 0.5, 0.0962], ["Rh", "2h", 0.5, 0.5, 0.2994]]}}, "notes_on_the_results": {"notes": ["No lower state came from starting with parallel or opposed spins."]}, "run_times": {"relaxation_and_ground_state": ["The learned potential PET-MAD, first guess at the structure, which DFT may not use (10 atoms): 15 s on 4 vCPUs (AMD EPYC).", "r²SCAN single point, 7 runs (10 atoms): from 11 s (256 k-points, light settings) to 28 s (256 k-points, spin-polarised, light settings) on 4 vCPUs (AMD EPYC), summing to 2.1 min.", "r²SCAN single point, 4 runs (20 atoms, 128 k-points, spin-polarised, light settings): 10 to 16 s each on 16 vCPUs (AMD EPYC), summing to 55 s.", "r²SCAN relaxation, 2 runs (10 atoms): 17 s (484 k-points, 8 steps) and 20 s (256 k-points, 12 steps) on 16 vCPUs (AMD EPYC).", "r²SCAN single point with band energies (10 atoms, 288 k-points, bands at 162 k-points): 12 s on 16 vCPUs (AMD EPYC).", "r²SCAN single point with density of states (10 atoms, 162 k-points, 1,296-point k-mesh for the density of states): 20 s on 4 vCPUs (AMD EPYC).", "r²SCAN+SOC single point with density of states (10 atoms, 162 k-points, 1,296-point k-mesh for the density of states): 24 s on 16 vCPUs (AMD EPYC).", "Together these used 45 vCPU-minutes."]}}